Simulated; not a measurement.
{"guest": "C", "face": "C54-TiSi₂(131)", "about": "C in place of Si, from the face inwards. That bears on whether it gathers at the face of a growing film of TiSi2, or is buried in it. The face was cut from the crystal with a = 4.81, b = 8.27, c = 8.54 Å, with Si and Ti outermost.", "method": "Plane-wave PAW DFT in VASP 6.6.1, with its usual datasets at 450 eV. rev-vdW-DF2 made the structures, from the proposals of the learned potential PET-MAD. RPBE, BEEF-vdW and r²SCAN+rVV10 are single points on those, with all lengths scaled to each one's own lattice. The face is an ideal one, in a small cell with no other defect, and energies are electronic unless they say otherwise. The slab is Ti20Si40, 9.8 Å thick with its lowest 18 atoms held, in a cell of 0.74 nm² by 23.3 Å. Its k-mesh is 3×2 shifted for structures and 4×4 shifted for energies, which are extrapolated from a Gaussian smearing of 0.2 eV, and have a dipole correction. The slab's runs have no spin, and each state was tested for a magnet from one start in rev-vdW-DF2. Against rev-vdW-DF2's, lengths are +0.7% in RPBE, -0.1% in BEEF-vdW, -0.4% in r²SCAN+rVV10. The guest is counted from CH4 less 2 H2, in the gas, and the atom that it replaces from solid Si, which needn't be in equilibrium with this compound.", "search": "One Si atom was replaced in each of 4 of its planes. At each site, PET-MAD relaxed 32 starts up to 1.5 Å off the site, and DFT the lowest one or two that stayed within 2.4 Å of it and left the other atoms on theirs. Any structure in which whole planes of the film had slid was set aside, even if lower, since these values are for the unfaulted film. The guest may be lower between the atoms, on top of the face, or where a neighbour has filled the site, none of which is sought here, and nor is any barrier.", "known_errors": ["Our check against measurements, mostly quoted ones, had only lone atoms in pure metals, with no halogen and only two on a lattice site. It added the interstitials' zero-point energies. For the deepest H's energy against the enthalpy of solution in the bulk, in 14 cases (H), rev-vdW-DF2 was off by a mean 0.11 eV (24% of their mean size), and by 21% in the changes between them, which met our mark. The first figure is 42% in RPBE, 52% in BEEF-vdW and 23% in r²SCAN+rVV10. For the face's state against the deepest, beside the enthalpy of segregation, in 15 cases (C, S, Si and H), rev-vdW-DF2 was off by a mean 0.29 eV (23% of their mean size), and by 56% in the changes between them, which missed our mark. The first figure is 25% in RPBE, 25% in BEEF-vdW and 30% in r²SCAN+rVV10. Those on a lattice site were off by 0.70 eV (50%) and 0.75 eV (79%), against measurements that we had marked beforehand as weak.", "In random samples, the differences between a case's states and tops moved by a mean 0.01 eV (1% of their mean size) and at most 0.10 eV, in 174 cases, with two more k-points each way in rev-vdW-DF2. Lone atoms' formation energies then moved by a mean 0.01 eV (1% of their mean size) and at most 0.14 eV, in 171 cases. The Bader charges' grid wasn't tested.", "Our DFT code, a second code with its own datasets, differed on the energies between states and tops by a mean 0.02 eV (1% of their mean size) and at most 0.14 eV, in 122 cases, and in r²SCAN+rVV10 by a mean 0.02 eV (1% of their mean size) and at most 0.15 eV, in 122 cases. It didn't repeat the formation energies.", "On lattice sites, a larger slab moved those differences in rev-vdW-DF2 by a mean 0.11 eV (13% of their mean size) and at most 0.53 eV, in 18 cases, and the formation energies by a mean 0.09 eV (5% of their mean size) and at most 0.59 eV, in 20 cases.", "Between the atoms, a larger slab moved those differences in rev-vdW-DF2 by a mean 0.08 eV (4% of their mean size) and at most 0.37 eV, in 9 cases, and the formation energies by a mean 0.05 eV (4% of their mean size) and at most 0.20 eV, in 9 cases.", "With three times the starts, on the same potential, 1 of 119 states and 1 of 15 tops were new or over 0.05 eV lower."], "sites": [{"site_under_the_outermost_atoms_Å": 0.0, "the_guest_lies": "beside or over the vacancy, rather than in it", "formation_energy_eV": {"rev-vdW-DF2": 2.78, "RPBE": 3.13, "BEEF-vdW": 2.84, "r²SCAN+rVV10": 3.01, "range": "0.35 eV, 12% of their mean size", "signs": "agree"}, "energy_over_that_at_4.6_Å_eV": {"rev-vdW-DF2": -1.3, "RPBE": -1.28, "BEEF-vdW": -1.38, "r²SCAN+rVV10": -1.24, "range": "0.14 eV, 11% of their mean size", "signs": "agree"}, "in_rev-vdW-DF2": {"move_off_the_site_Å": 0.88, "height_over_the_clean_face's_outermost_atoms_Å": -0.51, "nearest_neighbours_Å": {"Si": [2.06, 2.09], "Ti": [2.09, 2.11, 2.48]}, "bader_charge_e": -1.77, "largest_move_of_a_film_atom_Å": 0.29, "it_and_its_neighbours_Å": "C 0.00 0.00 -0.51; Si 0.74 0.38 -2.40; Si 0.54 -2.01 -0.70; Ti 0.03 2.09 -0.61; Ti 2.06 -0.16 -0.08; Ti -1.91 0.39 -2.05"}}, {"site_under_the_outermost_atoms_Å": 0.5, "the_guest_lies": "in the site", "formation_energy_eV": {"rev-vdW-DF2": 2.68, "RPBE": 3.1, "BEEF-vdW": 2.81, "r²SCAN+rVV10": 2.94, "range": "0.42 eV, 15% of their mean size", "signs": "agree"}, "energy_over_that_at_4.6_Å_eV": {"rev-vdW-DF2": -1.41, "RPBE": -1.31, "BEEF-vdW": -1.41, "r²SCAN+rVV10": -1.31, "range": "0.10 eV, 7% of their mean size", "signs": "agree"}, "in_rev-vdW-DF2": {"move_off_the_site_Å": 0.48, "height_over_the_clean_face's_outermost_atoms_Å": -1.02, "nearest_neighbours_Å": {"Si": [1.9], "Ti": [2.07, 2.14, 2.36]}, "bader_charge_e": -1.79, "largest_move_of_a_film_atom_Å": 1.25, "it_and_its_neighbours_Å": "C 0.00 0.00 -1.02; Si -1.27 -1.19 -0.27; Ti -1.07 1.58 -0.22; Ti 0.55 -1.66 -2.24; Ti -1.48 0.59 -2.75"}}, {"site_under_the_outermost_atoms_Å": 2.8, "the_guest_lies": "beside or over the vacancy, rather than in it", "formation_energy_eV": {"rev-vdW-DF2": 3.74, "RPBE": 4.06, "BEEF-vdW": 3.88, "r²SCAN+rVV10": 3.87, "range": "0.32 eV, 8% of their mean size", "signs": "agree"}, "energy_over_that_at_4.6_Å_eV": {"rev-vdW-DF2": -0.34, "RPBE": -0.34, "BEEF-vdW": -0.34, "r²SCAN+rVV10": -0.38, "range": "0.04 eV, 11% of their mean size", "signs": "agree"}, "in_rev-vdW-DF2": {"move_off_the_site_Å": 1.75, "height_over_the_clean_face's_outermost_atoms_Å": -3.23, "nearest_neighbours_Å": {"Si": [1.92, 1.93, 1.95], "Ti": [2.36]}, "bader_charge_e": -2.32, "largest_move_of_a_film_atom_Å": 0.3, "it_and_its_neighbours_Å": "C 0.00 0.00 -3.23; Si -0.66 -0.89 -4.80; Si 0.68 -1.55 -2.30; Si -1.48 1.21 -2.90; Ti 0.02 0.39 -0.90"}}, {"site_under_the_outermost_atoms_Å": 4.6, "the_guest_lies": "beside or over the vacancy, rather than in it", "formation_energy_eV": {"rev-vdW-DF2": 4.09, "RPBE": 4.4, "BEEF-vdW": 4.22, "r²SCAN+rVV10": 4.25, "range": "0.31 eV, 7% of their mean size", "signs": "agree"}, "in_rev-vdW-DF2": {"move_off_the_site_Å": 1.63, "height_over_the_clean_face's_outermost_atoms_Å": -4.42, "nearest_neighbours_Å": {"Si": [1.94, 1.94, 1.96]}, "bader_charge_e": -2.25, "largest_move_of_a_film_atom_Å": 0.22, "it_and_its_neighbours_Å": "C 0.00 0.00 -4.42; Si 0.62 0.87 -2.80; Si -1.60 -1.08 -4.66; Si -0.77 1.60 -5.24"}}], "doubts": ["Some of these results are doubtful; see the notes after them."], "notes_on_the_results": {"doubts": ["The state at 0.5 Å has one of the film's atoms 1.2 Å off its site, so its energy includes that rearrangement."]}, "run_times": ["rev-vdW-DF2 single points on a crystal at several volumes in VASP, 2 runs (2 to 6 atoms): 395 to 784 s each on 16 vCPUs (AMD EPYC).", "RPBE single points on a crystal at several volumes in VASP, 2 runs (2 to 6 atoms): 23 to 281 s each on 16 vCPUs (AMD EPYC).", "BEEF-vdW single points on a crystal at several volumes in VASP, 2 runs (2 to 6 atoms): 395 to 917 s each on 16 vCPUs (AMD EPYC).", "r²SCAN+rVV10 single points on a crystal at several volumes in VASP, 2 runs (2 to 6 atoms): 367 to 1,004 s each on 16 vCPUs (AMD EPYC).", "a search with the learned potential PET-MAD, 5 runs (60 atoms): 58 to 86 s each on 16 vCPUs (AMD EPYC, Intel Xeon).", "rev-vdW-DF2 relaxation of a slab in VASP, with the learned potential PET-MAD choosing the steps, 10 runs (60 atoms): 550 to 1,802 s each on 16 vCPUs (AMD EPYC, Intel Xeon).", "rev-vdW-DF2 single point on a slab in VASP, with Bader's charges by critic2, 5 runs (60 atoms): 597 to 3,462 s each on 16 vCPUs (Intel Xeon).", "RPBE, BEEF-vdW and r²SCAN+rVV10 single points on a slab in VASP, 5 runs (60 atoms): 2,307 to 4,672 s each on 16 vCPUs (AMD EPYC, Intel Xeon).", "rev-vdW-DF2 test for spin in VASP, 5 runs (60 atoms): 1,298 to 2,051 s each on 16 vCPUs (AMD EPYC, Intel Xeon).", "rev-vdW-DF2 relaxation of a molecule, and its single points in four functionals, in VASP, 2 runs (2 to 5 atoms): 132 to 153 s each on 16 vCPUs (AMD EPYC)."]}